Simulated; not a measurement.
{"formula": "CaSnS2F", "space_group": "P4/nmm", "property": "relaxed structure and formation energy", "method": {"name": "r²SCAN+rVV10", "program": "dft", "known_error": "On layered crystals in our tests, it missed measured formation enthalpies by 0.08 eV per atom and volumes by 1.9% on average. Its competing phases and elements may have used one too. Put on one zero, their energies agreed within 0.13 meV per atom in nine of ten, but about one magnetic run in fifty ended in another state."}, "notes": ["A learned potential took the relaxation's first steps, and DFT finished it. No distortion of lower symmetry was looked for, except any that an order of spins or orbitals brings, so the crystal may be unstable against one.", "The values with spin–orbit coupling rest on a further run, with no atom moved. All the others leave it out.", "The hull is built from a list of measured and predicted phases of these elements, in the same method. Most of those were relaxed by a learned potential and then loosely by DFT, which in a few left the potential's cell as it was.", "The states at the Fermi level are averaged over about 0.1 eV.", "A label such as S1 counts that element's sites, in the structure's order.", "Our list of phases has no other structure of this formula, so none was compared."], "structure": {"origin_choice": 2, "cell": {"a": 3.761, "c": 14.019}, "sites": [["Ca", "2c", 0.25, 0.25, 0.0967], ["Sn", "2c", 0.25, 0.25, 0.6426], ["S", "2c", 0.25, 0.25, 0.396], ["S", "2c", 0.25, 0.25, 0.814], ["F", "2a", 0.75, 0.25, 0]], "relaxed_in": "r²SCAN+rVV10", "before_relaxation": {"source": "a calculated one from the Alexandria database", "space_group": "P4/nmm", "origin_choice": 2, "cell": {"a": 3.804, "c": 14.41}, "sites": [["Ca", "2c", 0.25, 0.25, 0.0961], ["Sn", "2c", 0.25, 0.25, 0.6472], ["S", "2c", 0.25, 0.25, 0.3932], ["S", "2c", 0.25, 0.25, 0.8156], ["F", "2a", 0.75, 0.25, 0]]}}, "values": {"formation_energy_eV_per_atom": -2.0, "energy_above_hull_meV_per_atom": 45, "cohesive_energy_eV_per_atom": 4.54, "band_gap_eV": 0.0, "states_at_fermi_level_per_eV_per_atom": 0.13, "unenhanced_sommerfeld_coefficient_mJ_per_K2_per_mol_of_atoms": 0.3, "density_g_per_cm3": 4.05, "volume_Å3_per_atom": 19.83, "magnetic_order": "none", "formation_energy_with_spin_orbit_eV_per_atom": -1.997, "band_gap_with_spin_orbit_eV": 0.0, "states_at_fermi_level_with_spin_orbit_per_eV_per_atom": 0.13, "dimensions_of_bonding": 2, "is_polar": false, "nearest_neighbours_Å": {"Ca–F": 2.32, "Sn–S": 2.4}, "neighbours": {"Ca": "4 F at 2.32 Å and 4 S at 2.94 Å", "Sn": "5 S (1 at 2.40 and 4 at 2.71 Å) [SnS₅ square pyramid]", "S1": "4 Sn at 2.71 Å", "S2": "1 Sn at 2.40 Å and 4 Ca at 2.94 Å", "F": "4 Ca at 2.32 Å"}, "shortest_distances_of_other_pairs_Å": {"Ca–Ca": 3.76, "Sn–Sn": 3.76}, "lowest_mixture_of_other_formulas": [{"formula": "Sn2S3", "space_group": "Pnma", "share_of_atoms": 0.5, "formation_energy_eV_per_atom": -0.523, "structure_is_from": "the Materials Project"}, {"formula": "CaF2", "space_group": "Fm-3m", "share_of_atoms": 0.3, "formation_energy_eV_per_atom": -4.289, "structure_is_from": "the Materials Project"}, {"formula": "CaS", "space_group": "Fm-3m", "share_of_atoms": 0.2, "formation_energy_eV_per_atom": -2.485, "structure_is_from": "the Materials Project"}], "energy_above_that_mixture_meV_per_atom": 45}, "notes_on_the_results": {"notes": ["Through its 4 S and 4 F, Ca shares faces with 4 Ca, edges with 4 Ca, and corners with 4 Ca and 4 Sn. Through its 5 S, Sn shares edges with 4 Sn, and corners with 4 Ca and 4 Sn (Sn–S–Sn 157°).", "The strongest bonds, judged by their lengths, form layers, and the shortest contact between those is Sn–S at 3.46 Å.", "The formation energy is relative to fcc Ca, grey Sn, orthorhombic S₈ and F₂ molecules.", "No moments survive from a start with parallel spins."]}, "run_times": {"relaxation_and_ground_state": ["The learned potential PET-MAD, first guess at the structure, which DFT may not use (10 atoms): 15 s on 4 vCPUs (AMD EPYC).", "r²SCAN+rVV10 single point, 3 runs (10 atoms): from 12 s (50 k-points, spin-polarised) to 20 s (196 k-points, spin-polarised, light settings) on 4 vCPUs (AMD EPYC), summing to 46 s.", "r²SCAN+rVV10 relaxation, 2 runs (10 atoms): 12 s (196 k-points, 8 steps) and 12 s (486 k-points, 5 steps) on 16 vCPUs (AMD EPYC).", "r²SCAN+rVV10 single point with band energies (10 atoms, 256 k-points, bands at 130 k-points): 12 s on 16 vCPUs (AMD EPYC).", "r²SCAN+rVV10 single point with density of states (10 atoms, 98 k-points, 784-point k-mesh for the density of states): 11 s on 16 vCPUs (AMD EPYC).", "r²SCAN+rVV10+SOC single point with density of states (10 atoms, 98 k-points, 784-point k-mesh for the density of states): 20 s on 16 vCPUs (AMD EPYC).", "Together these used 22 vCPU-minutes."]}}